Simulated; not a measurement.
{"property": "core-level binding energies and their shifts (XPS)", "surface": "hydroxylated monoclinic ZrO₂(-111), with 4.5 bridging OH per nm²", "species": "imidazole (imidazole), adsorbed whole. 1 of its N is bonded to 1 Zr of the surface.", "structure_from": "r²SCAN+rVV10 in our DFT code relaxed it, after a search with a learned potential. It's the lowest structure found in which the adsorbate stays whole, and its reactions, which may lead lower, weren't searched for. In that functional it lies at -1.33 eV from the clean slab and the free adsorbate.", "series": ["Core levels after adsorption of aromatic rings on hydroxylated monoclinic ZrO₂(-111), with 4.5 bridging OH per nm², changing the ring", "Core levels after adsorption of imidazole on hydroxylated crystalline oxides, changing the oxide"], "slab": "The slab was cut from the bulk crystal, with 3 trilayers, of which the lowest is held. Water was split on it, at places that were sought with the learned potential PET-MAD and ranked in r²SCAN+rVV10. Its back has the same ending, which is held too. Here its cell has 16 H, 78 O, 36 Zr, 3 C and 2 N in all, on 1.33 nm², which makes 0.75 of the added species per nm². Every OH bridges two Zr, whereas half of those on the like face of HfO₂ are terminal, so the two differ in their sites as well as their cation.", "definition": "A binding energy is the energy that takes one electron out of that atom's core shell, with the other electrons relaxed and the nuclei held, as in the main line of an X-ray photoelectron spectrum (XPS). It counts from the clean face's vacuum level, with the substrate's own lines held where they are on the clean face, as spectra are aligned in practice. A measured spectrum counts from the sample's Fermi level, and so lies several eV lower, so it's the distances between the lines here, the substrate's included, that compare with one. A shift is this line less the other, so that a positive one is a higher binding energy. Its initial-state part is the change in the depth of the shell's Kohn–Sham level without a hole, and its final-state part is the rest, which is negative where the hole is better screened. Satellites, multiplets and vibrations are left out.", "method": "Plane-wave PAW DFT in VASP 6.6.1, in r²SCAN, HSE06 and PBEsol, all on that one structure, with a cutoff of 450 eV, real-space projectors, Gaussian smearing of 0.05 eV, the Γ point, and the Coulomb kernel cut off across the vacuum. The PAW files are H, O, Zr_sv, C and N_GW. Each energy is the difference of two self-consistent total energies, with and without the hole (ΔSCF). The hole is spherical and has no spin, and the rest of the core is frozen. The runs have no spin. The electron leaves the slab. Our own classical correction turns the thin slab, with a hole in every cell, into a thick solid with one hole. It treats the hole as a charge in a layered dielectric (after Komsa and Pasquarello, Phys. Rev. Lett. 110, 095505, 2013), whose permittivity is the slab's own answer to a field in r²SCAN. With a hole the bands' fillings are held, with few or no empty bands, so VASP's warnings of too few bands and of their order are expected. The energy is minimised until a step gains under 3 meV, or for at most 16 steps (twice, if those still gain over 30), in PBEsol from the ground state's orbitals, and then in each other functional from the last one's. That aims at the state which grows out of the ground state, though where the hole pulls an empty level down, electrons can drift into it. Charges are Bader's, from critic2, and count the hole's own. They're only a rough guide to a shift, since a hole makes its atom's basin swell, and the border between two atoms of one element moves easily. So a species' gain of Bader electrons overstates what the hole draws from the slab, most of all where its atom is bonded to the surface. A bond here is a distance within about 0.4 Å of the sum of two covalent radii.", "scale": "The calculation gives only differences, so each functional is made to match one measured line of each element, which no shift depends on: N 1s at 405.52 eV in NH3 gas (as given by Jana and Herbert, 2023); C 1s at 290.84 eV in CH4 gas (as given by Wang and Chong, 2025); Zr 3d5/2 at 178.8 eV from the Fermi level in zirconium (as given by the X-Ray Data Booklet), with HSE06 made to match r²SCAN on ZrCl4 gas instead; O 1s at 539.9 eV in H2O gas (as given by Ozaki et al., 2016). ", "known_errors": "Our lab check was on OH, water and small molecules on oxides, half of them on TiO₂. r²SCAN missed 14 measured shifts between two lines of one element in one sample by 0.30 eV on average, or 11% of their mean size (HSE06 by 0.31 eV and PBEsol by 0.29 eV), and by 1.1 at most, and had the right sign in 14 of the 14 of 0.2 eV or more. It missed 4 distances between lines of unlike elements by 0.34 eV on average, or 0.16% (HSE06 by 0.26 eV and PBEsol by 0.53 eV), and by 0.5 at most. That met our own marks. It had no case like this one, with such a species on this sort of substrate, so these values' errors may be larger. A transition metal's own line in a compound is less sure: r²SCAN missed 6 measured shifts of Ti, Cr, Fe and Co between gases by 0.45 eV on average, or 18% (HSE06 by 0.30 eV). The scale of Zr is set in a metallic crystal, and carries over to other materials less well. On such scales r²SCAN's binding energies of gases were off from measurements by -0.1 to +0.1 eV for Sn, -1.2 to -0.3 eV for Ti, -1.1 to -0.3 eV for Cr, +0.3 to +0.4 eV for Fe and +0.2 to +0.9 eV for Co (at most 0.3%), and no other element was tested. A distance between such a line and another element's has that error too, and shifts between like compounds should be surer. On the molecules by which we chose the PAW files, r²SCAN's shifts differed on average from those of all-electron PySCF, whose whole core relaxes, by 0.04 eV for N (1%; 8 molecules; 0.02 eV in the final-state part alone), 0.05 eV for C (1%; 10 molecules; 0.03 eV in the final-state part alone), 0.05 eV for Zr (2%; 4 molecules; 0.05 eV in the final-state part alone) and 0.03 eV for O (2%; 8 molecules; 0.05 eV in the final-state part alone). In tests on a few insulators and semiconductors, a line moved by 0.03 eV on average and 0.16 at most with the holes twice as far apart, at the same coverage (21 holes, in PBEsol); by 0.03 eV on average and 0.10 at most with a thicker slab (9 holes, in PBEsol); by 0.01 eV on average and 0.08 at most with a finer k-mesh (15 holes, in PBEsol); by 0.03 eV on average and 0.13 at most with a cutoff of 600 eV and exact projectors (9 holes, in r²SCAN). Between our thin slabs of one compound, the distance of the substrate's own lines from each other varies by up to about 0.4 eV (0.7 in SrTiO₃). No shift of a surface species from a free molecule was checked against measurements, and such a one also has the error of the face's vacuum level. The lines are for this coverage, and include the field of the species in the other cells. In three PBEsol tests outside metals, a quarter of the coverage moved a line by 0.14 to 0.37 eV, or 14 to 27% of the species' change to the vacuum level. A line also depends on its structure: bonds 0.02 Å shorter moved one molecule's Hf 4f by 0.22 eV.", "substrate": {"about": "Its own lines are of a hole on one atom near the clean slab's middle, which is only 5 Å under its outermost atoms, moved by their initial-state shifts to the mean of that element's atoms there.", "binding_energy_eV": {"Zr 3d5/2": {"r²SCAN": 186.1, "HSE06": 186.12, "PBEsol": 185.78}, "O 1s": {"r²SCAN": 534.66, "HSE06": 534.63, "PBEsol": 534.83}}, "standard_deviation_of_those_atoms'_levels_in_r²SCAN_eV": {"Zr": 0.05, "O": 0.22}, "electronic_permittivity_in_the_slab's_middle_in_r²SCAN": 4.9, "change_of_the_vacuum_level_from_the_clean_face's_in_r²SCAN_eV": -1.01}, "lines": [{"line": "N 1s", "atom": "N1", "which_is": "N in imidazole, bonded to 2 C, and to Zr of the surface", "atoms_like_it_with_itself": 1, "bond_lengths_ang": {"C": [1.32, 1.38], "surface Zr": [2.4]}, "height_over_the_clean_face's_outermost_heavy_atom_ang": 0.8, "binding_energy_eV": {"r²SCAN": 404.35, "HSE06": 404.43, "PBEsol": 404.42}, "shifts": [{"from": "free imidazole's N bonded to 2 C", "eV": {"r²SCAN": 0.02, "HSE06": 0.05, "PBEsol": -0.02}, "initial-state_part_in_r²SCAN_eV": 1.45, "final-state_part_in_r²SCAN_eV": -1.43}], "in_r²SCAN": {"bader_charge_without_and_with_the_hole_e": [-1.35, -1.19], "species'_gain_of_bader_electrons_with_the_hole": 0.14, "correction_for_the_hole's_images_already_included_eV": 2.73}}, {"line": "C 1s", "atom": "C2", "which_is": "C in imidazole, bonded to H and 2 N", "atoms_like_it_with_itself": 1, "bond_lengths_ang": {"H": [1.08], "N": [1.32, 1.35]}, "height_over_the_clean_face's_outermost_heavy_atom_ang": 1.6, "binding_energy_eV": {"r²SCAN": 291.54, "HSE06": 291.67, "PBEsol": 291.5}, "shifts": [{"from": "free imidazole's C bonded to H and 2 N", "eV": {"r²SCAN": -0.38, "HSE06": -0.33, "PBEsol": -0.45}, "initial-state_part_in_r²SCAN_eV": 0.95, "final-state_part_in_r²SCAN_eV": -1.33}], "in_r²SCAN": {"bader_charge_without_and_with_the_hole_e": [1.05, -0.2], "species'_gain_of_bader_electrons_with_the_hole": 0.13, "correction_for_the_hole's_images_already_included_eV": 2.76}}, {"line": "N 1s", "atom": "N3", "which_is": "N in imidazole, bonded to H and 2 C", "atoms_like_it_with_itself": 1, "bond_lengths_ang": {"H": [1.01], "C": [1.35, 1.38]}, "height_over_the_clean_face's_outermost_heavy_atom_ang": 2.8, "binding_energy_eV": {"r²SCAN": 406.57, "HSE06": 406.62, "PBEsol": 406.56}, "shifts": [{"from": "free imidazole's N bonded to H and 2 C", "eV": {"r²SCAN": -0.17, "HSE06": -0.14, "PBEsol": -0.24}, "initial-state_part_in_r²SCAN_eV": 0.99, "final-state_part_in_r²SCAN_eV": -1.16}], "in_r²SCAN": {"bader_charge_without_and_with_the_hole_e": [-1.33, -1.25], "species'_gain_of_bader_electrons_with_the_hole": 0.12, "correction_for_the_hole's_images_already_included_eV": 2.84}}, {"line": "C 1s", "atom": "C4", "which_is": "C in imidazole, bonded to H, C and N", "atoms_like_it_with_itself": 1, "bond_lengths_ang": {"H": [1.08], "C": [1.36], "N": [1.38]}, "height_over_the_clean_face's_outermost_heavy_atom_ang": 1.6, "binding_energy_eV": {"r²SCAN": 290.6, "HSE06": 290.68, "PBEsol": 290.62}, "shifts": [{"from": "free imidazole's C bonded to H, C and N (the one at 290.84 eV in r²SCAN, 1.37 and 1.37 Å from its heavy neighbours)", "eV": {"r²SCAN": -0.24, "HSE06": -0.22, "PBEsol": -0.31}, "initial-state_part_in_r²SCAN_eV": 1.0, "final-state_part_in_r²SCAN_eV": -1.24}], "in_r²SCAN": {"bader_charge_without_and_with_the_hole_e": [0.57, -0.79], "species'_gain_of_bader_electrons_with_the_hole": 0.11, "correction_for_the_hole's_images_already_included_eV": 2.78}}, {"line": "C 1s", "atom": "C5", "which_is": "C in imidazole, bonded to H, C and N", "atoms_like_it_with_itself": 1, "bond_lengths_ang": {"H": [1.08], "C": [1.36], "N": [1.38]}, "height_over_the_clean_face's_outermost_heavy_atom_ang": 2.9, "binding_energy_eV": {"r²SCAN": 291.07, "HSE06": 291.13, "PBEsol": 291.09}, "shifts": [{"from": "free imidazole's C bonded to H, C and N (the one at 291.27 eV in r²SCAN, 1.37 and 1.37 Å from its heavy neighbours)", "eV": {"r²SCAN": -0.2, "HSE06": -0.19, "PBEsol": -0.27}, "initial-state_part_in_r²SCAN_eV": 0.95, "final-state_part_in_r²SCAN_eV": -1.15}], "in_r²SCAN": {"bader_charge_without_and_with_the_hole_e": [0.19, -0.76], "species'_gain_of_bader_electrons_with_the_hole": 0.11, "correction_for_the_hole's_images_already_included_eV": 2.84}}, {"line": "Zr 3d5/2", "atom": "Zr6", "which_is": "surface Zr bonded to 6 O, and to N of the species", "atoms_like_it_with_itself": 1, "bond_lengths_ang": {"O": [2.05, 2.06, 2.1, 2.11, 2.23, 2.33], "species N": [2.4]}, "height_over_the_clean_face's_outermost_heavy_atom_ang": -1.6, "binding_energy_eV": {"r²SCAN": 185.84, "HSE06": 185.84, "PBEsol": 185.54}, "shifts": [{"from": "the substrate's own line", "eV": {"r²SCAN": -0.27, "HSE06": -0.29, "PBEsol": -0.25}, "initial-state_part_in_r²SCAN_eV": -0.37, "final-state_part_in_r²SCAN_eV": 0.1}], "in_r²SCAN": {"bader_charge_without_and_with_the_hole_e": [2.65, 2.72], "correction_for_the_hole's_images_already_included_eV": 2.27}}], "agreement_of_the_functionals": {"shifts_whose_sign_they_agree_on": 5, "shifts_whose_sign_they_disagree_on": 0, "other_shifts_within_0.1_eV_of_zero_in_one_or_more": 1, "their_mean_span": "0.08 eV, or 39% of the shifts' mean size"}, "clean_face's_top_atoms'_binding_energies_in_r²SCAN_eV": ["Zr bonded to 7 O, 1.2 Å deep: 186.55", "Zr bonded to 6 O, 1.7 Å deep: 185.88", "Zr bonded to 7 O, 2.0 Å deep: 186.24"], "structure": {"about": "In Å, with z along the outward normal. The atoms with lines are numbered, and the rest of the species and the slab's nearest atoms follow.", "cell_ang": [[11.97, 0.0, 0.0], [-4.981, 11.115, 0.0], [0.0, 0.0, 24.0]], "atoms": ["N1 0.00 0.00 0.00", "C2 -0.34 1.03 0.75", "N3 0.03 0.82 2.03", "C4 0.61 -0.91 0.83", "C5 0.64 -0.41 2.10", "Zr6 -0.38 -0.17 -2.36", "H 1.00 -1.84 0.45", "H 1.04 -0.80 3.02", "H -0.11 1.46 2.79", "H -0.85 1.92 0.40", "O -0.79 1.83 -2.12", "O -0.44 -0.56 -4.38", "O 1.61 0.44 -2.62", "O -1.67 -1.71 -1.74", "O -1.90 3.39 -0.76", "O 0.86 -1.99 -2.06", "O -2.54 0.31 -3.11", "H -2.30 4.18 -0.38", "O 1.72 2.83 -1.08", "O 1.01 -4.58 -1.06", "H 3.16 0.43 -0.42", "Zr 0.01 3.83 -2.09", "O 3.64 -0.32 -0.81", "Zr 2.77 -1.36 -2.53", "Zr -2.17 0.41 -5.23", "Zr -0.67 -3.59 -2.08", "Zr -3.45 -1.67 -2.82", "Zr -2.85 2.36 -2.52"]}, "run_times": ["the ground state of a slab in VASP, in PBEsol and then r²SCAN and then HSE06, with its answer to a field (135 atoms): 4,622 s on 16 vCPUs (Intel Xeon).", "a core hole of a slab in VASP, in PBEsol and then r²SCAN and then HSE06, 6 runs (135 atoms): 1,614 to 3,182 s each on 16 vCPUs (AMD EPYC, Intel Xeon)."]}